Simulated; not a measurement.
{"formula": "La5Cu4Zn", "space_group": "P4/mmm", "property": "Bader charges", "method": {"name": "r²SCAN, with Bader's analysis of the density", "program": "our DFT code", "known_error": "In our tests on over 100 crystals, our DFT code's and VASP's mean charges of an element differed by 0.01 e in the median, and by about 0.3 e at most, in perchlorates, where our DFT code's match a calculation with all the electrons."}, "notes": ["A Bader charge is not an oxidation state: in a salt it's usually smaller, and in an alloy it also counts how the atoms share the space.", "Our own script averages the atoms' charges, and gives any maximum of the density on a bond between two like atoms of a non-metal or metalloid to those atoms.", "Electrons between the atoms, as in an electride, count as an atom's unless the density has a maximum there."], "values": {"mean_charges_e": {"La": 1.19, "Cu": -1.22, "Zn": -1.11}, "mean_basin_volumes_Å3": {"La": 24.4, "Cu": 24.6, "Zn": 26.4}}, "structure": {"cell": {"a": 3.667, "c": 18.365}, "sites": [["La", "1a", 0, 0, 0], ["La", "2g", 0, 0, 0.1977], ["La", "2g", 0, 0, 0.3947], ["Cu", "2h", 0.5, 0.5, 0.0983], ["Cu", "2h", 0.5, 0.5, 0.2966], ["Zn", "1d", 0.5, 0.5, 0.5]], "relaxed_in": "r²SCAN", "starting_structure": "a calculated one from the Alexandria database"}, "ground_state": {"method": "r²SCAN", "program": "our DFT code", "energy_above_hull_meV_per_atom": 45, "magnetic_order": "none"}, "run_times": {"this_property": ["Our DFT code, r²SCAN single point with Bader charges (10 atoms, 392 k-points): 41 s on 4 vCPUs (AMD EPYC)."]}}